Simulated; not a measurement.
{"formula": "Au4In", "space_group": "Imma", "property": "Mössbauer parameters", "of": {"nucleus": "197Au"}, "method": {"name": "r²SCAN", "program": "dft", "known_error": "Those of linear gold(I) were 11 to 38% too small, and those of square-planar gold(III) up to 1.9 mm/s off, most of all where the measured one is near zero."}, "notes": ["Spin–orbit coupling is left out, which can move the gradients at and beside Au and In. In our tests it moved some heavy elements' by next to nothing, and Bi's in Bi₂Se₃ by over half."], "caution": "The crystal's structure or ground state is in some doubt; see the notes after the results.", "structure": {"cell": {"a": 4.205, "b": 5.861, "c": 15.078}, "sites": [["Au", "4a", 0, 0, 0], ["Au", "4e", 0, 0.25, 0.407], ["Au", "8h", 0, 0.0084, 0.1897], ["In", "4e", 0, 0.25, 0.6106]], "relaxed_in": "r²SCAN", "starting_structure": "a calculated one from the Alexandria database"}, "values": {"sites": {"Au1": {"isomer_shift_mm_per_s": null, "quadrupole_splitting_mm_per_s": -1.29, "Vzz_1e21_V_per_m2": -12.2, "asymmetry": 0.02, "Vzz_axis": "at 43° to its shortest bond (to Au)"}, "Au2": {"isomer_shift_mm_per_s": null, "quadrupole_splitting_mm_per_s": -1.14, "Vzz_1e21_V_per_m2": -10.4, "asymmetry": 0.46, "Vzz_axis": "along a"}, "Au3": {"isomer_shift_mm_per_s": null, "quadrupole_splitting_mm_per_s": 0.53, "Vzz_1e21_V_per_m2": 4.94, "asymmetry": 0.17, "Vzz_axis": "at 77° to its shortest bond (to Au)"}}}, "ground_state": {"method": "r²SCAN", "program": "dft", "energy_above_hull_meV_per_atom": 18, "magnetic_order": "none"}, "notes_on_the_results": {"notes": ["The parameters are for atoms at rest. Velocities are for the γ ray of 77.3 keV. The splitting has the sign of eQVzz, for the ground level's tabulated quadrupole moment Q of +547 mb (Stone, IAEA, INDC(NDS)-0833, 2021). A site's number counts its element's sites in the structure's order.", "At Au1 the isomer shift comes out as −0.18 mm/s.", "At Au2 the isomer shift comes out as −0.22 mm/s.", "At Au3 the isomer shift comes out as +0.91 mm/s.", "By Löwdin's projections in the DFT code, Au1's d orbitals hold 9.73 electrons, and dxy + dx²−y² − (dxz + dyz)/2 − dz² is −0.01, with z along the axis of Vzz; Au2's d orbitals hold 9.74 electrons, and dxy + dx²−y² − (dxz + dyz)/2 − dz² is −0.01, with z along the axis of Vzz; Au3's d orbitals hold 9.72 electrons, and dxy + dx²−y² − (dxz + dyz)/2 − dz² is −0.01, with z along the axis of Vzz. These counts move charge from anions to cations, so they compare only between sites with like neighbours, and to about 0.03 electron. A positive imbalance makes Vzz more positive, but uneven p orbitals, which aren't counted, often outweigh it.", "The isomer shift is against a source in Pt, from the density at the nucleus by a straight line that is fitted to the measured shifts of 12 sites. It misses those by nearly a fifth of their range, so the shift isn't given as a value.", "The remaining notes are on the crystal's structure and ground state.", "Another structure of this formula, one from Alexandria in space group P-1, lies 15 meV per atom below the crystal."]}, "run_times": {"this_property": ["r²SCAN single point with electric field gradients (10 atoms, 2,560 k-points): 32 s on 16 vCPUs (Intel Xeon).", "r²SCAN single point with electric field gradients on a coarser k-mesh as a check (10 atoms, 1,125 k-points): 2.6 min on 4 vCPUs (Intel Xeon).", "r²SCAN single point (10 atoms, 480 k-points): 85 s on 4 vCPUs (Intel Xeon).", "Together these used 24 vCPU-minutes."]}}